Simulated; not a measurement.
{"fragment": "cyclo[CCHCHCH(O)CHCH]", "formula": "C6H5O", "face": "Mo(110)", "about": "Part of a network of reactions for the thermal atomic layer deposition of Mo on itself. The slab was cut from the crystal at rev-vdW-DF2's lattice (a = 3.149 Å), and is 6.7 Å thick, with its lowest 50% of atoms held. In rev-vdW-DF2's tests of this slab with Cl, CO and an adatom, a finer k-mesh than the energies' moved an energy of adsorption by up to 0.03 eV (1.5%), a wider cell (where the site was the same) by 0.02 eV (0.8%), and more held layers by 0.02 eV (0.9%), where the percentages are of those energies' mean size. ", "method": "Plane-wave PAW DFT. rev-vdW-DF2 made the structures and vibrations, from starts that learned potentials proposed, and r²SCAN+rVV10, optB88-vdW and RPBE are single points on those structures. optB88-vdW is close kin to rev-vdW-DF2, so their agreement shows little, and RPBE has no dispersion, so it binds large fragments too weakly. A star marks what is adsorbed. Each fragment is alone in its cell on a clean face, where a film that grows is crowded and rough. Energies are electronic, with no zero-point energy unless they say so. The slab is Mo64, with its lowest 32 atoms held, in a cell of 1.12 nm² by 22.5 Å, with a dipole correction. Its k-mesh is 2×2 shifted for structures and 3×3 for energies, which are extrapolated from a Gaussian smearing of 0.2 eV. Each energy had a search for lower electronic states. rev-vdW-DF2's also tested for a magnet, and the other methods have spin only where it found one. Free molecules and solids were relaxed in rev-vdW-DF2 too, in cells and meshes of their own, and each method has one cutoff for them and the slab. Atoms count as bonded within 1.22 times the sum of their covalent radii plus 0.1 Å, and hollows of different stacking aren't told apart. Wavenumbers are with the slab held still, so by the reduced mass the stretch of a bond to one of its atoms is too low, by up to about half where that atom is much the lighter.", "search": "The learned potential PET-MAD relaxed 112 starts, which were made by docking it at random sites. It then tried 96 changes to the lowest. Another learned potential relaxed 144 more starts. DFT relaxed 5 of the proposed structures.", "known_errors": ["Against 9 binding energies of H, O and small molecules on Ru, Rh and Ir, derived from measurements, the mean absolute error was 0.33 eV (29% of the mean size) in rev-vdW-DF2, 0.49 (43%) in r²SCAN+rVV10, 0.33 (29%) in optB88-vdW and 0.29 (25%) in RPBE. In rev-vdW-DF2, all of them were too strong. RPBE's error is mostly that of NH₃ and two alkanes, which it binds too weakly or not at all. In rev-vdW-DF2, 7 differences between them of over 0.2 eV (0.61 on average) were 25% off, and 100% had the right sign. So rev-vdW-DF2 missed our pass mark (0.2 eV and 25%, with differences under 50% off and 85% right in sign). Trends between faces are barely tested. No measured case had a halogen, a precursor or a large ligand, or was on Mo or a compound.", "A random 75 early fragments were searched again, about three times as hard and from another seed. In rev-vdW-DF2 that found a state over 0.1 eV lower (3% of a mean formation energy) in 6 of them, by at most 0.8 eV. The larger ones among them had had about 50 to 65 starts on PET-MAD, where later ones have 112."], "first_starts_that_became_something_else_on_PET-MAD": {"cyclo[C(O)CHCHCCHCH]* + H*": 34, "cyclo[CCHCHCHCHCH]* + O*": 12, "cyclo[CCCHCH(O)CHCH]* + H*": 3, "[C]1[C][CH]2[O][CH]2[CH][CH]1* + H*": 3, "others": 7}, "formation_energy_eV": {"reaction": "H2O(g) + 6 CH4(g) → cyclo[CCHCHCH(O)CHCH]* + 10.5 H2(g)", "rev-vdW-DF2": 4.66, "r²SCAN+rVV10": 5.35, "optB88-vdW": 4.74, "RPBE": 7.3, "range": "2.64 eV, 48% of their mean size (0.69 eV without RPBE)", "signs": "agree"}, "in_rev-vdW-DF2": {"bonded": "O to 2 Mo; C to 2 Mo (×2); C to 1 Mo (×2); C to 3 Mo", "bonds_to_the_slab_Å": {"O1–Mo(s)": [2.09, 2.14], "C4–Mo(s)": [2.36, 2.59], "C6–Mo(s)": [2.19], "C8–Mo(s)": [2.26, 2.26, 2.56], "C9–Mo(s)": [2.29, 2.4], "C11–Mo(s)": [2.23]}, "own_bonds_Å": {"O1–C2": 1.5, "C2–C4": 1.52, "C4–C6": 1.47, "C6–C8": 1.46, "C8–C9": 1.49, "C2–C11": 1.5, "C9–C11": 1.46}, "bader_charge_e": -1.94, "bader_charges_e": {"O1": -1.04, "C2": 0.41, "C4": -0.27, "C6": -0.17, "C8": -0.49, "C9": -0.3, "C11": -0.2}, "work_function_eV": {"clean": 4.84, "with_it": 4.34}, "d_band_centre_of_the_bonded_atoms_when_clean_eV": -0.21, "largest_move_of_a_slab_atom_Å": 0.15, "wavenumbers_cm-1": "93 165 194 285 323 368 394 437 464 473 514 563 607 685 712 735 798 818 838 863 930 949 1070 1099 1153 1201 1229 1259 1272 1301 1323 2727 2890 2961 3002 3043", "poses_and_their_eV_above_it_on_the_structures_mesh": [["O to 2 Mo; C to 2 Mo (×2); C to 1 Mo (×2); C to 3 Mo", 0.0], ["O to 3 Mo; C to 1 Mo (×3); C to 2 Mo (×2); H to 1 Mo", 0.08], ["O to 2 Mo; C to 1 Mo (×3); C to 3 Mo; C to 2 Mo", 0.18], ["O to 2 Mo; C to 2 Mo; C to 1 Mo (×3); C to 3 Mo", 0.18]], "structure_Å": "O1 0.00 0.00 1.72; C2 -1.27 0.10 2.51; H3 -0.92 0.10 3.56; C4 -1.88 1.44 2.13; H5 -1.32 2.30 2.53; C6 -3.34 1.65 2.12; H7 -3.77 2.57 2.52; C8 -4.18 0.55 1.66; C9 -3.58 -0.80 1.85; H10 -4.27 -1.61 2.21; C11 -2.19 -1.05 2.23; H12 -2.01 -1.95 2.83; Mo(s) 0.65 -1.28 0.13; Mo(s) -0.26 1.32 0.11; Mo(s) -2.89 1.38 0.00; Mo(s) -4.86 -1.31 0.03; Mo(s) -5.68 1.24 0.12; Mo(s) -2.14 -1.42 0.03"}, "run_times": ["a search for a fragment's poses with the learned potential PET-MAD (76 atoms): 346 s on 16 vCPUs (AMD EPYC).", "relaxations with a learned potential, and not DFT (76 atoms): 20 s on one shared H100.", "rev-vdW-DF2 relaxation of a slab, 6 runs (64 to 76 atoms): 29 to 135 s each on 16 vCPUs (AMD EPYC).", "rev-vdW-DF2 single point on a slab, with a search for lower electronic states, 4 runs (64 to 76 atoms): 19 to 296 s each on 16 vCPUs (AMD EPYC).", "r²SCAN+rVV10 single point on a slab, with a search for lower electronic states, 2 runs (64 to 76 atoms): 123 to 142 s each on 16 vCPUs (AMD EPYC).", "optB88-vdW single point on a slab, with a search for lower electronic states, 2 runs (64 to 76 atoms): 37 to 54 s each on 16 vCPUs (AMD EPYC).", "RPBE single point on a slab, with a search for lower electronic states, 2 runs (64 to 76 atoms): 32 to 50 s each on 16 vCPUs (AMD EPYC).", "rev-vdW-DF2 force constants of an adsorbate by finite differences in the DFT code, 2 runs (76 atoms): 465 to 481 s each on 16 vCPUs (AMD EPYC)."]}